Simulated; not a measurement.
{"formula": "Fe3Rh13", "space_group": "Amm2", "property": "Bader charges", "method": {"name": "r²SCAN, with Bader's analysis of the density", "program": "our DFT code", "known_error": "In our tests on over 100 crystals, our DFT code's and VASP's mean charges of an element differed by 0.01 e in the median, and by about 0.3 e at most, in perchlorates, where our DFT code's match a calculation with all the electrons."}, "notes": ["Sites are numbered by element in the order of the structure's list, and are given only where an element's atoms differ by 0.05 e or more.", "A Bader charge is not an oxidation state: in a salt it's usually smaller, and in an alloy it also counts how the atoms share the space.", "Our own script averages the atoms' charges, and gives any maximum of the density on a bond between two like atoms of a non-metal or metalloid to those atoms.", "Electrons between the atoms, as in an electride, count as an atom's unless the density has a maximum there.", "The remaining notes are on the crystal's structure and ground state.", "r²SCAN puts the magnetic metals Cr, Fe and Co too low in energy beside many of their compounds, so one that has been made can seem unstable, most of all where that element is among its competing phases.", "r²SCAN can give a metal moments that are too large, or that the real one lacks, and can choose the wrong order."], "structure": {"cell": {"a": 7.581, "b": 7.495, "c": 7.622}, "sites": [["Fe", "2a", 0, 0, 0], ["Fe", "4c", 0.2535, 0, 0.2624], ["Rh", "2a", 0, 0, 0.5104], ["Rh", "2b", 0.5, 0, 0.0064], ["Rh", "2b", 0.5, 0, 0.5066], ["Rh", "4c", 0.2477, 0, 0.7592], ["Rh", "4d", 0, 0.2417, 0.255], ["Rh", "4e", 0.5, 0.2477, 0.2585], ["Rh", "8f", 0.2488, 0.2468, 0.0095]], "relaxed_in": "r²SCAN", "starting_structure": "a calculated one from the Alexandria database"}, "values": {"mean_charges_e": {"Fe": 0.72, "Rh": -0.17}, "charges_of_unlike_sites_e": {"Rh1": -0.14, "Rh2": -0.13, "Rh3": -0.12, "Rh4": -0.06, "Rh5": -0.27, "Rh6": -0.15, "Rh7": -0.2}, "mean_basin_volumes_Å3": {"Fe": 10.1, "Rh": 14.3}}, "ground_state": {"method": "r²SCAN", "program": "our DFT code", "energy_above_hull_meV_per_atom": 32, "magnetic_order": "antiferromagnetic"}, "run_times": {"this_property": ["Our DFT code, r²SCAN single point with Bader charges (32 atoms, 200 k-points, spin-polarised): 6.5 min on 16 vCPUs (Intel Xeon)."]}}